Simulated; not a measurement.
{"material": "amorphous SiO₂/largely crystalline HfO₂ with an oxide layer of 75% Ga and 25% Pr", "family": "dipole layers between amorphous silica and largely crystalline hafnia", "design": {"dopant": "Ga", "codopant": "Pr", "share": 25}, "added_cations_1e14_per_cm2": {"Ga": 5.44, "Pr": 1.81}, "method": "Learned potentials made this structure. NEP89 quenched the two films, and PET-MAD relaxed them, and then, with every mass set to 25 u, melted the middle of the stack at 5000 K, held it at 3200 K for 4.5 ps, cooled it to 1400 K in 9 ps and then to 100 K, and relaxed it. r²SCAN in our DFT code at 500 eV (PAW, Γ point, dipole correction) then relaxed it for up to 12 steps, towards 0.12 eV/Å. Atoms tagged 0 stayed where the potentials put them, and those tagged 2 moved as one body. The undoped stacks' and crystalline oxides' values were calculated beforehand in our DFT code, with the same PAW files. A threshold shift is the vacuum step of a blank, which is the same stack with a layer of HfO₂, less this stack's. The learned potential is poor for open 4f shells, so it melted La in place of Pr, and only the DFT relaxation tells the two apart. There Pr is trivalent, with its 4f electrons held in the core, so their levels are left out of the gap.", "check_against_measurements": "This method missed its check: for six elements, differences between mean shifts were 0.32 V off, where 0.25 was allowed and predicting no change gives 0.44. That supports a large change's direction, and not its size. The other quantities are unchecked. No measured shift was compared for Ga. No measured shift was compared for Pr.", "limits": "There is no silicon channel, gate metal or fixed charge, and the layer was put at the interface by hand. The potentials have no explicit long-range electrostatics. PET-MAD's energies favour large dipoles more than r²SCAN's do, so it probably exaggerates differences between layers. The slab's free faces can set its gap. The melt's height is fixed by an assumed volume for each oxide, which the added thickness mostly repeats.", "note": "This is one small glass. Its step scatters from glass to glass by 0.6 to 1.2 V, depending on the layer, so only the mean of many is a prediction. A state's shares are as our DFT code divides it among the atoms, and another division would give other shares.", "caution": "Some of these results are doubtful; see the notes after them.", "zero_of_the_shifts": "The blank only adds HfO₂ to HfO₂, which should shift nothing, yet its vacuum step lies 0.26 ± 0.05 V from that of the stack with no layer, for an unknown cause. So the zero of these shifts is unsure by about that much, and those from the blank were mostly more negative than the measured ones. This layer's mean shift is negative from the blank and positive from the stack with no layer, so the calculation doesn't show which way it moves a threshold.", "threshold_shift_of_all_cells_V": {"mean": -0.034, "standard_error": 0.068, "cells": 127, "mean_from_the_stack_with_no_layer": 0.227}, "r2SCAN": {"vacuum_step_hafnia_less_silica_eV": -1.065, "slab_gap_eV": 4.028, "highest_filled_state_shares": {"O": 0.93, "Si": 0.01, "Hf": 0.0, "Ga": 0.03, "Pr": 0.03}, "lowest_empty_state_shares": {"O": 0.43, "Si": 0.0, "Hf": 0.57, "Ga": 0.0, "Pr": 0.0}, "threshold_shift_V": -0.554, "largest_force_left_eV_per_angstrom": 0.091, "dopants": {"Ga": {"effective_coordination_number": 3.96, "oxygen_bond_angstrom": 1.852, "share_of_its_oxygens_on_Si": 0.48, "share_of_its_oxygens_on_Hf": 0.48}, "Pr": {"effective_coordination_number": 5.88, "oxygen_bond_angstrom": 2.437, "share_of_its_oxygens_on_Si": 0.5, "share_of_its_oxygens_on_Hf": 0.5}}, "Si_O_Si_bridges": 41, "oxygens_on_one_Si": 14, "O_O_bonds": 0}, "structure_from_the_learned_potentials": {"cell_angstrom": [10.5, 10.5, 29.0], "elements": "O O O O O O Si Si O Si Si O Si Si O O O Si O O O O O Si O Si O O O O O O Si O O Si Si Si O Si O O O O Si O O O Si O O Si Si Si O Si O O O Si O Si O O O Si O O O Si O O O Hf O Hf O O Hf O O O O O Hf Hf O O O O O O Hf O Hf O O O O Hf O O O O O O Hf Hf Hf Hf O O Hf O O O Hf Hf O O O Hf O O O Hf Hf Hf O Hf O O O Hf Hf O O Hf O O O O O Hf O Ga Ga Ga O O O O Pr O O O Ga Ga Pr O O O O Ga", "tags": "01001011010111000000111110000110010111011001010100001110001000111111111121122112221212221211211211112221111212112222212221212222212112111211211111111111111111111111", "positions_angstrom": [[6.141, 8.973, 7.444], [3.79, 9.862, 16.726], [9.391, 1.949, 9.204], [10.166, 5.298, 6.398], [1.068, 7.609, 9.878], [6.963, 2.756, 8.557], [8.362, 3.205, 9.321], [9.632, 7.085, 12.599], [1.742, 6.793, 5.626], [4.579, 9.536, 10.752], [8.683, 5.002, 7.004], [8.757, 0.423, 11.305], [6.795, 3.439, 11.737], [0.251, 8.946, 14.716], [5.403, 3.307, 6.599], [3.148, 7.397, 7.803], [1.824, 9.548, 8.127], [3.17, 6.574, 6.398], [3.683, 3.306, 8.577], [4.172, 9.455, 9.194], [6.135, 9.022, 10.842], [6.866, 6.49, 10.446], [8.573, 7.99, 11.72], [2.56, 3.503, 9.81], [4.317, 6.332, 10.583], [0.199, 6.823, 6.148], [8.494, 9.266, 6.72], [4.538, 7.1, 5.67], [6.724, 8.22, 5.149], [1.881, 2.047, 9.979], [1.841, 9.171, 15.168], [7.877, 6.436, 6.783], [0.592, 8.653, 8.714], [1.577, 4.856, 9.704], [10.077, 9.801, 9.198], [9.019, 0.421, 9.705], [1.064, 6.154, 10.573], [6.4, 8.838, 13.976], [7.638, 0.006, 8.958], [7.0, 7.772, 11.434], [7.087, 10.109, 13.282], [3.407, 5.007, 6.65], [8.854, 4.558, 8.578], [3.153, 3.587, 11.404], [5.357, 8.448, 6.087], [5.489, 2.384, 15.156], [4.016, 9.436, 6.429], [0.186, 8.162, 13.265], [8.147, 7.855, 5.938], [7.968, 3.675, 6.319], [6.979, 1.038, 6.611], [7.304, 10.127, 7.432], [3.663, 6.941, 11.91], [5.613, 5.545, 10.048], [4.86, 9.04, 14.356], [4.506, 4.257, 7.566], [0.11, 7.644, 7.55], [5.345, 5.358, 8.479], [4.027, 6.077, 13.256], [3.329, 9.028, 7.878], [9.567, 7.525, 5.17], [6.842, 2.643, 6.947], [8.181, 3.562, 10.88], [9.984, 10.339, 14.776], [3.688, 8.524, 11.741], [7.769, 0.885, 12.525], [4.261, 0.487, 11.33], [8.039, 1.077, 16.933], [5.698, 4.103, 10.74], [2.495, 8.855, 16.649], [10.23, 6.039, 11.465], [2.143, 6.263, 11.834], [10.378, 3.598, 23.849], [1.682, 3.788, 16.2], [3.161, 2.146, 16.753], [10.376, 10.288, 22.324], [5.127, 9.17, 22.036], [8.68, 4.007, 18.283], [8.817, 3.059, 20.023], [5.126, 6.448, 21.837], [5.127, 3.918, 22.027], [6.875, 3.598, 23.847], [3.037, 10.114, 20.089], [8.626, 9.173, 22.031], [5.294, 2.786, 20.0], [6.876, 5.036, 22.317], [10.379, 6.404, 23.789], [10.374, 1.154, 23.801], [6.784, 4.357, 20.206], [1.626, 9.168, 22.032], [10.247, 9.648, 20.281], [3.465, 4.663, 20.198], [1.626, 7.696, 23.421], [1.672, 9.568, 17.899], [3.453, 5.822, 18.499], [8.628, 3.923, 22.035], [5.191, 0.886, 18.554], [1.568, 4.55, 18.317], [0.238, 5.233, 16.373], [7.079, 0.285, 18.473], [5.134, 1.197, 21.84], [8.627, 6.45, 21.834], [3.374, 8.844, 23.851], [8.134, 6.481, 19.218], [0.471, 2.26, 16.237], [7.154, 9.71, 20.195], [3.25, 0.617, 18.322], [1.627, 2.449, 23.426], [6.903, 5.21, 18.173], [5.126, 7.697, 23.424], [2.785, 7.293, 19.489], [6.209, 4.79, 16.062], [10.379, 5.034, 22.318], [3.377, 6.401, 23.793], [1.631, 6.445, 21.835], [10.375, 8.845, 23.848], [3.376, 10.282, 22.323], [9.303, 1.584, 15.504], [6.876, 6.404, 23.792], [6.877, 8.846, 23.85], [8.628, 1.203, 21.84], [1.611, 3.358, 19.958], [1.628, 3.916, 22.031], [5.314, 6.444, 18.025], [3.378, 3.595, 23.848], [3.378, 5.034, 22.318], [8.626, 7.7, 23.419], [5.128, 2.45, 23.422], [3.379, 1.153, 23.792], [8.677, 8.305, 19.916], [1.623, 1.196, 21.843], [8.158, 9.011, 18.029], [8.617, 3.622, 15.343], [6.877, 10.288, 22.325], [10.027, 5.634, 18.33], [6.715, 4.249, 13.105], [7.193, 1.893, 19.697], [8.627, 2.45, 23.426], [5.397, 3.643, 18.23], [0.046, 2.184, 19.665], [6.881, 1.156, 23.8], [10.324, 4.71, 20.237], [3.243, 2.242, 19.599], [1.527, 8.734, 19.8], [6.568, 1.834, 11.934], [9.232, 5.352, 15.324], [8.46, 8.067, 16.502], [2.802, 4.646, 12.862], [10.498, 7.435, 19.051], [7.056, 8.293, 15.357], [8.382, 6.205, 16.812], [6.374, 7.551, 12.931], [4.868, 6.683, 15.529], [1.965, 4.076, 14.275], [3.537, 4.811, 16.524], [2.898, 7.312, 16.782], [4.706, 3.327, 16.545], [6.878, 3.569, 14.761], [3.818, 0.642, 14.572], [8.99, 6.2, 13.765], [10.139, 7.984, 15.86], [8.458, 1.77, 13.654], [2.278, 1.244, 13.177], [2.723, 1.485, 11.5]]}, "structure_after_r2SCAN": {"cell_angstrom": [10.5, 10.5, 29.0], "elements": "O O O O O O Si Si O Si Si O Si Si O O O Si O O O O O Si O Si O O O O O O Si O O Si Si Si O Si O O O O Si O O O Si O O Si Si Si O Si O O O Si O Si O O O Si O O O Si O O O Hf O Hf O O Hf O O O O O Hf Hf O O O O O O Hf O Hf O O O O Hf O O O O O O Hf Hf Hf Hf O O Hf O O O Hf Hf O O O Hf O O O Hf Hf Hf O Hf O O O Hf Hf O O Hf O O O O O Hf O Ga Ga Ga O O O O Pr O O O Ga Ga Pr O O O O Ga", "tags": "01001011010111000000111110000110010111011001010100001110001000111111111121122112221212221211211211112221111212112222212221212222212112111211211111111111111111111111", "positions_angstrom": [[6.141, 8.973, 7.444], [3.968, 9.838, 16.546], [9.391, 1.949, 9.204], [10.166, 5.298, 6.398], [1.102, 7.604, 9.855], [6.963, 2.756, 8.557], [8.364, 3.202, 9.314], [9.692, 7.081, 12.501], [1.742, 6.793, 5.626], [4.586, 9.505, 10.75], [8.683, 5.002, 7.004], [8.756, 0.421, 11.305], [6.792, 3.422, 11.697], [0.399, 8.945, 14.549], [5.403, 3.307, 6.599], [3.148, 7.397, 7.803], [1.824, 9.548, 8.127], [3.17, 6.574, 6.398], [3.683, 3.306, 8.577], [4.172, 9.455, 9.194], [6.137, 8.968, 10.814], [6.929, 6.461, 10.375], [8.627, 7.992, 11.631], [2.558, 3.468, 9.788], [4.368, 6.362, 10.568], [0.199, 6.823, 6.148], [8.494, 9.266, 6.72], [4.538, 7.1, 5.67], [6.724, 8.22, 5.149], [1.879, 2.013, 9.962], [1.985, 9.135, 15.015], [7.877, 6.436, 6.783], [0.592, 8.653, 8.714], [1.588, 4.828, 9.65], [10.077, 9.801, 9.198], [9.022, 0.422, 9.703], [1.088, 6.13, 10.514], [6.438, 8.758, 13.905], [7.638, 0.006, 8.958], [7.054, 7.737, 11.368], [7.052, 10.063, 13.21], [3.407, 5.007, 6.65], [8.854, 4.558, 8.578], [3.184, 3.561, 11.349], [5.357, 8.448, 6.087], [5.666, 2.216, 15.029], [4.016, 9.436, 6.429], [0.302, 8.126, 13.114], [8.147, 7.855, 5.938], [7.968, 3.675, 6.319], [6.979, 1.038, 6.611], [7.304, 10.127, 7.432], [3.667, 6.923, 11.889], [5.64, 5.547, 10.036], [4.892, 8.886, 14.257], [4.506, 4.257, 7.566], [0.11, 7.644, 7.55], [5.345, 5.358, 8.479], [4.044, 6.039, 13.213], [3.329, 9.028, 7.878], [9.567, 7.525, 5.17], [6.842, 2.643, 6.947], [8.191, 3.549, 10.871], [10.161, 10.361, 14.516], [3.667, 8.504, 11.717], [7.722, 0.859, 12.49], [4.279, 0.45, 11.353], [8.283, 0.992, 16.806], [5.702, 4.103, 10.716], [2.701, 8.797, 16.465], [10.241, 6.005, 11.373], [2.164, 6.221, 11.774], [10.586, 3.561, 23.678], [1.85, 3.724, 16.09], [3.351, 2.09, 16.596], [10.585, 10.252, 22.153], [5.335, 9.133, 21.866], [8.887, 3.943, 18.123], [9.024, 3.004, 19.861], [5.334, 6.411, 21.666], [5.336, 3.882, 21.856], [7.083, 3.562, 23.676], [3.24, 10.068, 19.934], [8.835, 9.137, 21.86], [5.502, 2.72, 19.844], [7.085, 5.0, 22.146], [10.587, 6.368, 23.618], [10.583, 1.118, 23.63], [6.988, 4.288, 20.042], [1.834, 9.132, 21.861], [10.454, 9.599, 20.119], [3.658, 4.637, 20.038], [1.834, 7.659, 23.25], [1.886, 9.473, 17.742], [3.652, 5.775, 18.313], [8.836, 3.886, 21.864], [5.381, 0.805, 18.395], [1.79, 4.514, 18.157], [0.42, 5.21, 16.245], [7.262, 0.212, 18.324], [5.342, 1.16, 21.669], [8.835, 6.414, 21.664], [3.582, 8.808, 23.68], [8.337, 6.416, 19.054], [0.675, 2.172, 16.223], [7.353, 9.669, 20.049], [3.444, 0.563, 18.162], [1.835, 2.412, 23.255], [7.094, 5.118, 18.002], [5.334, 7.661, 23.253], [3.004, 7.245, 19.306], [6.45, 4.593, 15.936], [10.587, 4.998, 22.147], [3.585, 6.365, 23.622], [1.839, 6.409, 21.664], [10.583, 8.809, 23.677], [3.585, 10.246, 22.152], [9.529, 1.54, 15.41], [7.084, 6.368, 23.621], [7.085, 8.81, 23.679], [8.836, 1.166, 21.669], [1.828, 3.325, 19.8], [1.837, 3.879, 21.86], [5.521, 6.361, 17.829], [3.586, 3.559, 23.677], [3.586, 4.998, 22.147], [8.834, 7.664, 23.248], [5.336, 2.414, 23.251], [3.587, 1.117, 23.621], [8.885, 8.244, 19.758], [1.831, 1.159, 21.672], [8.327, 8.933, 17.891], [8.889, 3.555, 15.185], [7.085, 10.252, 22.154], [10.204, 5.593, 18.188], [6.74, 4.2, 13.079], [7.403, 1.836, 19.516], [8.835, 2.414, 23.255], [5.555, 3.578, 18.088], [0.261, 2.151, 19.516], [7.089, 1.119, 23.629], [10.536, 4.664, 20.074], [3.445, 2.196, 19.435], [1.74, 8.673, 19.648], [6.554, 1.812, 11.857], [9.418, 5.298, 15.184], [8.587, 8.0, 16.353], [2.832, 4.613, 12.8], [10.698, 7.38, 18.923], [7.12, 8.23, 15.28], [8.545, 6.145, 16.65], [6.466, 7.464, 12.87], [5.095, 6.521, 15.368], [1.926, 4.038, 14.157], [3.736, 4.726, 16.31], [3.14, 7.259, 16.584], [4.916, 3.244, 16.377], [7.133, 3.324, 14.619], [4.0, 0.572, 14.452], [9.056, 6.221, 13.686], [10.258, 8.028, 15.709], [8.329, 1.736, 13.684], [2.32, 1.256, 13.179], [2.728, 1.46, 11.492]]}, "notes_on_the_results": {"known_limit": "Where our DFT code holds a lanthanide's 4f shell in the core, it uses pslibrary's PAW files with an added f projector. That projector was set by agreement with VASP, so a repeat in VASP isn't wholly independent. "}, "run_times": ["melt and quench of 2 cells with the learned potential PET-MAD, 64 runs (164 atoms): 2,189 to 5,315 s each on 4 vCPUs (AMD EPYC, Intel Xeon).", "r²SCAN relaxation in our DFT code, 127 runs (164 atoms): 112 to 1,288 s each on 16 vCPUs (AMD EPYC, Intel Xeon).", "HSE06 single point in our DFT code, 4 runs (164 atoms): 423 to 804 s each on 16 vCPUs (AMD EPYC, Intel Xeon).", "r²SCAN relaxation in our DFT code (164 atoms): 599 s on 16 vCPUs (AMD EPYC)."]}